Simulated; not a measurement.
{"formula": "C14H10FNOS", "space_group": "P-1", "property": "relaxed structure and formation energy", "method": {"name": "r²SCAN+rVV10", "program": "dft", "known_error": "On molecular and organic crystals with hydrogen in our tests, none with a Hubbard U, it put 14 formation energies 0.1 eV per atom below their measured enthalpies, and made volumes 5% too small, on average. Its competing phases and elements may have used any of our builds. Put on one zero, their energies agreed within 0.13 meV per atom in nine of ten, but about one magnetic run in fifty ended in another state."}, "notes": ["The hull is built from a list of measured and predicted phases of these elements, in the same method. Most of those were relaxed by a learned potential and then loosely by DFT, which in a few left the potential's cell as it was.", "The formation energy leaves out zero-point energy, which matters with so much hydrogen.", "The cohesive energy is relative to free atoms, and not to free molecules.", "An organic compound can lie far above the hull and still keep, since its bonds change only over high barriers.", "The groups are judged by their atoms' distances, and leave out bonds to metals.", "A label such as C1 counts that element's sites, in the structure's order.", "The formation energy is relative to graphite, H₂ molecules, O₂ molecules, N₂ molecules, orthorhombic S₈ and F₂ molecules.", "Our list of phases has no other structure of this formula, so none was compared.", "In a crystal of molecules, the gap in r²SCAN+rVV10 was typically 35 to 45% narrower than by G₀W₀ in our tests."], "structure": {"cell": {"a": 7.09, "b": 7.056, "c": 12.105, "alpha": 100.07, "beta": 98.43, "gamma": 109.44}, "sites": [["C", "2i", 0.0115, 0.0502, 0.3241], ["C", "2i", 0.0728, 0.4145, 0.1149], ["C", "2i", 0.0557, 0.9875, 0.2182], ["C", "2i", 0.0661, 0.4789, 0.7218], ["C", "2i", 0.0871, 0.5636, 0.8366], ["C", "2i", 0.1308, 0.5889, 0.3462], ["C", "2i", 0.1694, 0.1449, 0.421], ["C", "2i", 0.2681, 0.4856, 0.1841], ["C", "2i", 0.2585, 0.0195, 0.2107], ["C", "2i", 0.3006, 0.5766, 0.3009], ["C", "2i", 0.2947, 0.1376, 0.8772], ["C", "2i", 0.3727, 0.1786, 0.4151], ["C", "2i", 0.4138, 0.1135, 0.308], ["C", "2i", 0.4646, 0.725, 0.482], ["H", "2i", 0.0427, 0.3399, 0.0248], ["H", "2i", 0.1446, 0.9768, 0.6678], ["H", "2i", 0.1357, 0.1914, 0.5037], ["H", "2i", 0.1961, 0.465, 0.6884], ["H", "2i", 0.2897, 0.9695, 0.1277], ["H", "2i", 0.3149, -0.011, 0.8582], ["H", "2i", 0.3437, 0.2229, 0.8129], ["H", "2i", 0.3947, 0.4678, 0.1487], ["H", "2i", 0.3852, 0.2269, 0.9624], ["H", "2i", 0.4295, 0.8619, 0.6994], ["O", "2i", 0.0871, 0.1063, 0.881], ["N", "2i", 0.4859, 0.6564, 0.379], ["S", "2i", 0.2116, 0.6954, 0.4917], ["F", "2i", 0.2765, 0.6306, 0.9069]], "relaxed_in": "r²SCAN+rVV10", "before_relaxation": {"source": "a measured one from the Crystallography Open Database", "space_group": "P-1", "cell": {"a": 7.124, "b": 7.495, "c": 11.828, "alpha": 96.72, "beta": 100.31, "gamma": 108.79}, "sites": [["C", "2i", 0.0241, 0.0618, 0.3395], ["C", "2i", 0.0587, 0.3739, 0.1048], ["C", "2i", 0.0664, 0.9847, 0.2393], ["C", "2i", 0.0795, 0.511, 0.7387], ["C", "2i", 0.1004, 0.6035, 0.8507], ["C", "2i", 0.1176, 0.5622, 0.3294], ["C", "2i", 0.1836, 0.1616, 0.435], ["C", "2i", 0.2546, 0.452, 0.1759], ["C", "2i", 0.266, 0.0074, 0.2352], ["C", "2i", 0.2855, 0.5476, 0.2884], ["C", "2i", 0.2875, 0.1414, 0.858], ["C", "2i", 0.3848, 0.1857, 0.4323], ["C", "2i", 0.4208, 0.1045, 0.3299], ["C", "2i", 0.4514, 0.7088, 0.4656], ["H", "2i", 0.0355, 0.3081, 0.029], ["H", "2i", 0.1094, 0.9529, 0.6572], ["H", "2i", 0.1556, 0.2136, 0.5025], ["H", "2i", 0.1898, 0.4986, 0.7111], ["H", "2i", 0.2941, 0.9559, 0.1675], ["H", "2i", 0.3039, 0.0187, 0.8491], ["H", "2i", 0.3232, 0.2023, 0.794], ["H", "2i", 0.3644, 0.4397, 0.1477], ["H", "2i", 0.3746, 0.2204, 0.9303], ["H", "2i", 0.4464, 0.8829, 0.6739], ["O", "2i", 0.0774, 0.1154, 0.859], ["N", "2i", 0.4733, 0.6333, 0.3669], ["S", "2i", 0.1994, 0.6832, 0.4728], ["F", "2i", 0.2909, 0.6783, 0.9205]]}}, "values": {"formation_energy_eV_per_atom": -0.121, "energy_above_hull_meV_per_atom": 245, "cohesive_energy_eV_per_atom": 5.22, "band_gap_eV": 2.65, "gap_is_direct": false, "least_direct_gap_eV": 2.7, "density_g_per_cm3": 1.57, "volume_Å3_per_atom": 9.79, "magnetic_order": "none", "covalent_groups_of_non_metals_per_formula_unit": {"C14H10FNOS": 1}, "dimensions_of_bonding": 0, "is_polar": false, "nearest_neighbours_Å": {"C–H": 1.08, "C–N": 1.3, "C–O": 1.35, "C–F": 1.36, "C–C": 1.38, "C–S": 1.72}, "neighbours": {"C1, C2, C4, C7, C8, C9 and C13": "1 H at 1.08 to 1.09 Å and 2 C at 1.38 to 1.40 Å (C–C–C 116 to 121°)", "C3": "1 O at 1.35 Å and 2 C at 1.40 Å", "C5": "1 F at 1.36 Å and 2 C at 1.38 and 1.39 Å", "C6": "2 C at 1.39 and 1.42 Å (123° apart) and 1 S at 1.72 Å", "C10": "1 N at 1.38 Å and 2 C at 1.40 and 1.42 Å", "C11": "3 H at 1.09 Å and 1 O at 1.42 Å", "C12": "3 C (2 at 1.40 and 1 at 1.45 Å)", "C14": "1 N at 1.30 Å, 1 C at 1.45 Å (N–C–C 126°) and 1 S at 1.76 Å", "H1, H2, H3, H4, H5, H6, H7, H8, H9 and H10": "1 C at 1.08 to 1.09 Å", "O": "2 C at 1.35 and 1.42 Å (118° apart)", "N": "2 C at 1.30 and 1.38 Å (111° apart)", "S": "2 C at 1.72 and 1.76 Å (90° apart)", "F": "1 C at 1.36 Å"}, "lowest_mixture_of_other_formulas": [{"formula": "C", "share_of_atoms": 0.464}, {"formula": "NH4F", "space_group": "P-43m", "share_of_atoms": 0.214, "formation_energy_eV_per_atom": -0.962, "structure_is_from": "our own calculations"}, {"formula": "CH4", "space_group": "I-43m", "share_of_atoms": 0.179, "formation_energy_eV_per_atom": -0.258, "structure_is_from": "the Materials Project"}, {"formula": "H2O", "space_group": "R-3", "share_of_atoms": 0.107, "formation_energy_eV_per_atom": -1.067, "structure_is_from": "the Materials Project"}, {"formula": "S", "share_of_atoms": 0.036}], "energy_above_that_mixture_meV_per_atom": 245}, "measured": ["Measured at an unlisted temperature: a = 7.124 Å, b = 7.495 Å, c = 11.828 Å, α = 96.72°, β = 100.31° and γ = 108.79° (Cheng et al., The Journal of organic chemistry, 2014; COD 4029531). The relaxed volume is 5.1% smaller. In the measured cell, the relaxed fractional coordinates put the farthest atom 0.49 Å from its measured place."], "notes_on_the_results": {"notes": ["DFT reaches this structure both by itself and after a learned potential has taken the relaxation's first steps. No distortion of lower symmetry was looked for, except any that an order of spins or orbitals brings, so the crystal may be unstable against one.", "Its volume ends 5% smaller than in the measured structure from which it began. The calculation leaves out thermal and zero-point expansion.", "The strongest bonds, judged by their lengths, form separate C₁₄H₁₀ONSF groups, and the shortest contact between those is H–H at 2.26 Å. Between atoms other than H it is C–O at 3.29 Å.", "The NH₄F in the mixture lies 11 meV per atom below a measured form, which is in space group P6_3mc (COD 2107259).", "No moments survive from a start with parallel spins.", "The band gap is indirect, from the zone-boundary point k = (0, 0, 0.5) to the zone-boundary point k = (0, 0.5, −0.5). The least direct gap lies at Γ. Here k is in the reciprocal axes of the conventional cell."]}, "run_times": {"relaxation_and_ground_state": ["The learned potential PET-MAD, first guess at the structure, which DFT may not use (56 atoms): 63 s on 4 vCPUs (AMD EPYC).", "r²SCAN+rVV10 single point, 2 runs (56 atoms, 18 k-points, spin-polarised): 11 to 30 s each on 16 vCPUs.", "r²SCAN+rVV10 relaxation, 6 runs (56 atoms): from 11 s (18 k-points, 2 steps) to 51 s (18 k-points, 15 steps) on 16 vCPUs, summing to 3.6 min.", "r²SCAN+rVV10 single point with band energies, 3 runs (56 atoms, 18 k-points): from 8 s (bands at 15 k-points) to 27 s (bands at 111 k-points) on 16 vCPUs (AMD EPYC), summing to 57 s.", "Together these used 88 vCPU-minutes."]}}